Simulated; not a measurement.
{"conductor": "Ru (hcp)", "grain_boundary": "asymmetric 53° boundary (12 -10 -2 3)/(-4 -6 10 13)", "guest": "C", "series": ["One C atom in each repeat of the asymmetric 53° boundary (12 -10 -2 3)/(-4 -6 10 13) of Ru (hcp)"], "method_of_the_energies": "Plane-wave PAW DFT in our DFT code, at 0 K, without vibrations or spin–orbit coupling. The periodic cell has 288 atoms, and two boundaries about 15 Å apart, which an inversion makes alike. r²SCAN relaxed its atoms (to 0.015 eV/Å, on a coarser mesh, and without the program's test for saddles) and its third vector. The energies are single points on a mesh of 16 k-points in the whole zone, in a single layer along the normal, with a Gaussian smearing of 0.15 eV extrapolated to none, and with the search for lower electronic states on. Those in PBEsol and RPBE are on r²SCAN's structures, scaled evenly to each method's own bulk volume. The plane waves fade out smoothly around 540 eV in r²SCAN, 510 eV in PBEsol and 510 eV in RPBE. The segregation energy is the cost of moving the guest to the boundary from the perfect crystal, so a negative one favours the boundary. In the perfect crystal the guest has the lowest of 3 forms that r²SCAN relaxed, in holes that a learned potential proposed or in an atom's place. That cell is fixed, and has 144 sites and 66 k-points. Any of the host's atoms that are gained or lost count at the bulk's energy. The clean boundary has the same cutoffs and k-points.", "method_of_the_resistance": "Landauer transmission at zero bias between two semi-infinite perfect crystals, from plane-wave PAW DFT in our DFT code, in r²SCAN, PBEsol and LAK (the meta-GGA of Lebeda, Aschebrock and Kümmel), all on one structure. The junction's potential comes from a slab of 432 atoms, with about 15 Å or more of each crystal, k-points that span 38 Å or more, a Gaussian smearing of 0.1 eV and no search for lower electronic states. Each crystal's potential comes from a bulk run of its own. The plane waves fade out smoothly around 540 eV in r²SCAN, 510 eV in PBEsol and 570 eV in LAK. The conductance per area, G, is averaged over the electrons' energies at 300 K, with the atoms at rest, and is summed over 42 inequivalent k-points in r²SCAN, on a fixed mesh of 10×8. With G₁ and G₂ the perfect crystals' ballistic conductances, the specific resistance is 1/G − (1/G₁ + 1/G₂)/2, a formula that takes the arriving electrons' directions to be randomised. 1 fΩ m² is 10⁻¹⁵ Ω m². The junction is one boundary of the periodic cell, cut midway to the next on each side, and not relaxed again. The program's second, refined self-consistent run was left out.", "structure_found_by": "The clean boundary is the lowest that r²SCAN relaxed after a search on learned potentials. The learned potential PET-MAD relaxed one C atom in each of 181 of the boundary's holes, which gave 123 unlike sites that lie within 4 Å of its plane and beside a disturbed atom. This series takes that potential's three lowest, and others spread evenly over its ranks. This one was number 37 from the lowest, and r²SCAN relaxed it, with no annealing. The guests repeat with the cell.", "tests": "For three lone O and C atoms at such boundaries in Ru and Cu, finer meshes at the boundary changed the segregation energy by at most 0.025 eV (2.5%). A finer sum over k-points, with 15 Å of each crystal in place of 11, changed the added resistance by at most 3% of itself. Thicker grains weren't tested with a guest. Without one, grains about 1.7 times as thick changed the resistance by 7% in MoSi2, by 4% in Cu and by under 2% in seven other conductors. On 15 ordered grain boundaries in 11 conductors, 25 Å of each crystal in the slab changed the resistance by at most 0.5%. As a second code, SIESTA with TBtrans repeated 21 of our smaller general boundaries and faults in PBEsol, on the same structures and by the same formula. Of those, 9 had guests, and all were drawn at random. Our DFT code's whole resistance differed from SIESTA's by a median 0.9%, and by at most 19%.", "lab_check": "We found no usable measurement of what a known amount of an impurity adds to a boundary's resistance. On elemental metals' clean boundaries this method missed its lab check, as in earlier studies, since real polycrystals resisted up to several times as much. These energies haven't been compared with measurements.", "geometry": {"chosen": "At random, from the boundaries with unlike planes on the two sides that fit a small periodic cell, are turned by over 15° and lie over 10° from a symmetric one. It stands for a general boundary, but isn't a draw from a real film's.", "lower grain": {"plane": "(12 -10 -2 3)", "along_x": "[-1 -4 5 -6]"}, "upper grain": {"plane": "(-4 -6 10 13)", "along_x": "[-1 -4 5 -6]"}, "disorientation_deg": 53, "that_smallest_equivalent_rotation's_axis_from_the_boundary's_normal_deg": 54, "largest_strain_of_either_grain_in_the_plane_percent": 0.12, "r²SCAN_lattice_constants_A": [2.704, 2.704, 4.262]}, "guests_per_nm2": 0.77, "segregation_energy_eV": {"r²SCAN": -0.74, "PBEsol": -0.68, "RPBE": -0.64}, "resistance": {"r²SCAN": {"specific_resistance_fOhm_m2": 0.772, "conductance_per_fOhm_m2": 0.7129, "perfect_crystal's_ballistic_conductance_per_fOhm_m2": {"lower grain": 1.47, "upper grain": 1.73}, "percent_of_channels_reflected": {"lower grain": 51.4, "upper grain": 58.7}, "percent_that_must_reflect_for_want_of_a_channel_at_the_same_wavevector_of_this_cell": {"lower grain": 0.0, "upper grain": 15.0}, "change_in_the_resistance_on_every_other_k_point_percent": 1.2}, "PBEsol": {"specific_resistance_fOhm_m2": 0.772, "conductance_per_fOhm_m2": 0.7112, "perfect_crystal's_ballistic_conductance_per_fOhm_m2": {"lower grain": 1.46, "upper grain": 1.72}, "percent_of_channels_reflected": {"lower grain": 51.3, "upper grain": 58.6}, "percent_that_must_reflect_for_want_of_a_channel_at_the_same_wavevector_of_this_cell": {"lower grain": 0.0, "upper grain": 15.0}, "change_in_the_resistance_on_every_other_k_point_percent": 0.9}, "LAK": {"specific_resistance_fOhm_m2": 0.779, "conductance_per_fOhm_m2": 0.7097, "perfect_crystal's_ballistic_conductance_per_fOhm_m2": {"lower grain": 1.47, "upper grain": 1.73}, "percent_of_channels_reflected": {"lower grain": 51.7, "upper grain": 59.0}, "percent_that_must_reflect_for_want_of_a_channel_at_the_same_wavevector_of_this_cell": {"lower grain": 0.0, "upper grain": 15.0}, "change_in_the_resistance_on_every_other_k_point_percent": 1.2}}, "its_range_across_methods_as_percent_of_their_mean": 1.0, "resistivity_that_one_such_boundary_across_a_line_every_10_nm_would_add_uOhm_cm": {"r²SCAN": 7.72, "PBEsol": 7.72, "LAK": 7.79}, "the_clean_boundary": {"r²SCAN_energy_J_m2": 2.04, "specific_resistance_fOhm_m2": {"r²SCAN": 0.787, "PBEsol": 0.787, "LAK": 0.795}}, "added_resistance": {"fOhm_m2": {"r²SCAN": -0.015, "PBEsol": -0.015, "LAK": -0.016}, "as_percent_of_the_clean": {"r²SCAN": -1.9, "PBEsol": -1.9, "LAK": -2.0}, "agreement": "Every method has the resistance fall.", "fOhm_m2_on_every_other_k_point": {"r²SCAN": -0.011, "PBEsol": -0.012, "LAK": -0.012}}, "the_boundary": {"about": "In r²SCAN, against the perfect crystal with as many atoms. An atom is disturbed if its dozen or so nearest neighbours lie, as a root mean square, over 0.26 Å from their places on either side. Those counts, the distances and the holes are of the host's atoms alone. A guest's neighbours reach to 1.25 times its shortest bond to another element, allowing for the atoms' sizes.", "guests": [{"height_over_the_boundary's_plane_A": -0.5, "neighbours_A": [["Ru", 1.91], ["Ru", 1.94], ["Ru", 1.99], ["Ru", 2.13], ["Ru", 2.13]], "Voronoi_volume_A3": 9.9, "Bader_charge_e": -0.78}], "the_guest_in_the_bulk": {"sort": "an added atom", "neighbours_A": [["Ru", 2.0], ["Ru", 2.0], ["Ru", 2.0], ["Ru", 2.0], ["Ru", 2.0], ["Ru", 2.0]], "Voronoi_volume_A3": 8.0, "Bader_charge_e": -0.9}, "farthest_that_a_host_atom_moved_A": 0.3, "with_the_guests": {"repeat's_area_A2": 129.8, "excess_volume_A3_per_A2": 0.3, "disturbed_atoms_per_nm2": 36.2, "thickness_of_their_layer_A": 6.2, "change_in_pairs_within_3.24_A_per_nm2": {"Ru–Ru": -19.3}, "shortest_distances_A": {"Ru–Ru": {"here": 2.34, "in_the_bulk": 2.64}}, "roomiest_hole's_distance_to_its_atoms_A": {"here": 2.2, "in_the_bulk": 1.89}}, "clean": {"repeat's_area_A2": 129.8, "excess_volume_A3_per_A2": 0.25, "disturbed_atoms_per_nm2": 33.9, "thickness_of_their_layer_A": 5.7, "change_in_pairs_within_3.24_A_per_nm2": {"Ru–Ru": -14.6}, "shortest_distances_A": {"Ru–Ru": {"here": 2.32, "in_the_bulk": 2.64}}, "roomiest_hole's_distance_to_its_atoms_A": {"here": 2.17, "in_the_bulk": 1.89}}}, "structure": {"repeat_in_the_plane_A": [[11.129, 0.0, 0.0], [1.6223, 11.665, 0.0]], "lower_crystal": {"fills_the_heights_below_A": 0.0, "vectors_A": [[11.129, 0.0, 0.0], [1.6223, 11.665, 0.0], [-1.6306, -4.7782, 0.208]], "atoms_A": [["Ru", 2.94, 4.907, -0.087], ["Ru", 1.634, 3.527, 1.751]]}, "atoms_between_A": [["Ru", 9.818, 6.756, 0.092], ["Ru", 1.306, 0.126, 0.123], ["Ru", 8.183, 1.98, 0.273], ["Ru", 1.297, 7.018, 0.344], ["Ru", 8.176, 8.874, 0.52], ["Ru", 10.799, 2.24, 0.527], ["Ru", 6.548, 4.089, 0.685], ["Ru", 10.788, 9.124, 0.751], ["Ru", 9.172, 4.346, 0.918], ["Ru", 6.523, 10.976, 0.924], ["Ru", 4.899, 6.185, 1.126], ["Ru", 9.146, 11.234, 1.189], ["Ru", 3.266, 1.399, 1.312], ["Ru", 7.532, 6.462, 1.366], ["Ru", 5.878, 1.67, 1.558], ["Ru", 3.245, 8.321, 1.578], ["Ru", 1.655, 3.527, 1.736], ["Ru", 5.868, 8.574, 1.786], ["Ru", 1.61, 10.415, 1.976], ["Ru", 4.281, 3.753, 1.979], ["Ru", 11.145, 5.647, 2.174], ["Ru", 4.228, 10.669, 2.244], ["Ru", 9.488, 0.855, 2.361], ["Ru", 2.616, 5.901, 2.445], ["Ru", 0.983, 1.124, 2.613], ["Ru", 9.5, 7.758, 2.621], ["Ru", 7.837, 2.974, 2.756], ["Ru", 12.1, 8.009, 2.865], ["Ru", 10.485, 3.249, 3.008], ["Ru", 7.839, 9.85, 3.039], ["Ru", 6.234, 5.063, 3.169], ["Ru", 10.461, 10.113, 3.276], ["Ru", 8.88, 5.34, 3.402], ["Ru", 4.578, 0.287, 3.444], ["Ru", 4.572, 7.181, 3.626], ["Ru", 7.155, 0.556, 3.633], ["Ru", 7.17, 7.479, 3.806], ["Ru", 2.954, 2.352, 3.819], ["Ru", 5.568, 2.621, 4.047], ["Ru", 2.9, 9.262, 4.112], ["Ru", 1.34, 4.476, 4.271], ["Ru", 5.529, 9.515, 4.308], ["Ru", 12.381, 11.392, 4.406], ["Ru", 3.992, 4.759, 4.41], ["Ru", 9.146, 1.897, 4.696], ["Ru", 3.878, 11.647, 4.713], ["Ru", 10.89, 6.622, 4.721], ["Ru", 2.31, 6.846, 4.953], ["Ru", 0.623, 2.083, 5.074], ["Ru", 9.137, 8.771, 5.092], ["Ru", 7.553, 4.057, 5.269], ["Ru", 11.744, 9.043, 5.526], ["Ru", 7.435, 10.809, 5.552], ["Ru", 10.214, 4.219, 5.563], ["Ru", 5.938, 6.064, 5.664], ["Ru", 10.001, 11.108, 5.675], ["Ru", 8.545, 6.404, 5.679], ["Ru", 4.256, 1.2, 5.939], ["Ru", 4.263, 8.064, 6.073], ["Ru", 2.791, 3.31, 6.185], ["C", 7.936, 2.521, 6.337], ["Ru", 6.933, 8.458, 6.547], ["Ru", 5.332, 3.481, 6.611], ["Ru", 0.532, 0.184, 6.749], ["Ru", 4.939, 10.379, 6.757], ["Ru", 3.779, 5.498, 6.828], ["Ru", 1.231, 5.245, 6.859], ["Ru", 6.714, 1.161, 6.977], ["Ru", 9.445, 1.473, 7.11], ["Ru", 2.433, 9.413, 7.362], ["Ru", 10.138, 6.131, 7.5], ["Ru", 7.528, 5.786, 7.76], ["Ru", 11.26, 10.614, 7.804], ["Ru", 8.59, 10.299, 7.87], ["Ru", 1.689, 2.16, 7.895], ["Ru", 5.332, 7.06, 8.128], ["Ru", 10.581, 3.62, 8.151], ["Ru", 7.901, 3.315, 8.313], ["Ru", 2.634, 6.987, 8.327], ["Ru", 4.67, -0.002, 8.418], ["Ru", 11.465, 8.122, 8.485], ["Ru", 3.679, 11.411, 8.705], ["Ru", 8.819, 7.869, 8.815], ["Ru", 5.559, 4.565, 8.863], ["Ru", 2.953, 4.3, 9.0], ["Ru", 10.874, 0.944, 9.118], ["Ru", 6.592, 9.162, 9.15], ["Ru", 8.249, 0.689, 9.24], ["Ru", 11.87, 5.568, 9.468], ["Ru", 4.0, 8.882, 9.485], ["Ru", 5.969, 2.007, 9.557], ["Ru", 9.245, 5.254, 9.719], ["Ru", 3.334, 1.771, 9.866], ["Ru", 1.736, 10.105, 9.88], ["Ru", 10.236, 9.829, 10.048], ["Ru", 6.934, 6.556, 10.118], ["Ru", 1.048, 3.01, 10.248], ["Ru", 4.282, 6.313, 10.339], ["Ru", 7.92, 11.097, 10.412], ["Ru", 9.522, 2.748, 10.466], ["Ru", 1.996, 7.586, 10.718], ["Ru", 5.327, 10.857, 10.728], ["Ru", 7.236, 4.004, 10.887], ["Ru", 10.512, 7.311, 10.891], ["Ru", 4.643, 3.735, 11.115], ["Ru", 1.387, 0.459, 11.156], ["Ru", 8.237, 8.575, 11.262], ["Ru", 9.896, 0.176, 11.36], ["Ru", 2.349, 4.997, 11.51], ["Ru", 5.619, 8.32, 11.555], ["Ru", 7.584, 1.452, 11.656], ["Ru", 10.861, 4.747, 11.774], ["Ru", 3.358, 9.572, 11.932], ["Ru", 4.982, 1.198, 11.955], ["Ru", 8.581, 6.011, 12.147], ["Ru", 11.836, 9.311, 12.176], ["Ru", 2.692, 2.46, 12.338], ["Ru", 5.961, 5.748, 12.39], ["Ru", 9.545, 10.563, 12.544], ["Ru", 11.195, 2.203, 12.583], ["Ru", 3.658, 7.019, 12.77], ["Ru", 6.95, 10.316, 12.773], ["Ru", 8.909, 3.448, 12.948], ["Ru", 1.035, 6.752, 13.007], ["Ru", 4.657, 11.578, 13.178], ["Ru", 6.282, 3.205, 13.203], ["Ru", 9.876, 8.022, 13.372], ["Ru", 2.024, 11.309, 13.428], ["Ru", 3.991, 4.467, 13.596], ["Ru", 7.259, 7.766, 13.618], ["Ru", 9.226, 0.916, 13.802], ["Ru", 1.388, 4.199, 13.832], ["Ru", 4.978, 9.027, 14.008], ["Ru", 6.629, 0.66, 14.017], ["Ru", 10.218, 5.463, 14.221], ["Ru", 2.351, 8.765, 14.253], ["Ru", 4.335, 1.916, 14.41], ["Ru", 7.604, 5.209, 14.458], ["Ru", 11.191, 10.025, 14.628], ["Ru", 1.703, 1.659, 14.669], ["Ru", 5.303, 6.471, 14.84], ["Ru", 8.58, 9.768, 14.871], ["Ru", 10.548, 2.918, 15.042], ["Ru", 2.681, 6.212, 15.08]], "upper_crystal": {"fills_the_heights_above_A": 15.164, "vectors_A": [[11.129, 0.0, 0.0], [1.6223, 11.665, 0.0], [-5.8868, -3.5539, 0.2078]], "atoms_A": [["Ru", 3.998, 4.465, 13.588], ["Ru", 2.691, 6.214, 15.077]]}}, "run_times": ["relaxations of the guest in the boundary's holes, on the learned potential PET-MAD (288 atoms): 882 s on 32 vCPUs (AMD EPYC).", "r²SCAN relaxation of the boundary with its guest, in our DFT code (288 atoms): 21 s on one H200.", "r²SCAN single points of the grains' perfect crystals, in our DFT code, 2 runs (2 atoms): 6 to 27 s each on one H200.", "r²SCAN relaxation of the clean boundary, in our DFT code (286 atoms): 12 s on one H200.", "relaxations of the guest in the perfect crystal's holes, on the learned potential PET-MAD (145 atoms): 63 s on 16 vCPUs (Intel Xeon).", "r²SCAN relaxation of the guest in the perfect crystal, in our DFT code, 3 runs (144 to 145 atoms): 190 to 307 s each on 16 vCPUs (AMD EPYC).", "r²SCAN single point of the perfect supercell, in our DFT code (144 atoms): 56 s on 16 vCPUs (AMD EPYC).", "r²SCAN single point of the guest in the perfect crystal, in our DFT code (145 atoms): 96 s on one H200.", "r²SCAN single point of the perfect supercell, in our DFT code (144 atoms): 72 s on one H200.", "PBEsol relaxation of the bulk, in our DFT code (2 atoms): 8 s on 16 vCPUs (AMD EPYC).", "PBEsol single point of the guest in the perfect crystal, in our DFT code (145 atoms): 54 s on one H200.", "PBEsol single point of the perfect supercell, in our DFT code (144 atoms): 40 s on one H200.", "RPBE relaxation of the bulk, in our DFT code (2 atoms): 9 s on 16 vCPUs (AMD EPYC).", "RPBE single point of the guest in the perfect crystal, in our DFT code (145 atoms): 67 s on one H200.", "RPBE single point of the perfect supercell, in our DFT code (144 atoms): 44 s on one H200.", "r²SCAN single point of the bicrystal with its guests, in our DFT code (288 atoms): 128 s on one H200.", "PBEsol single point of the bicrystal with its guests, in our DFT code (288 atoms): 59 s on one H200.", "PBEsol single points of the grains' perfect crystals, in our DFT code (2 atoms): 13 s on one H200.", "RPBE single point of the bicrystal with its guests, in our DFT code (288 atoms): 76 s on one H200.", "RPBE single points of the grains' perfect crystals, in our DFT code (2 atoms): 12 s on one H200.", "r²SCAN single point of the bicrystal, in our DFT code (286 atoms): 119 s on one H200.", "PBEsol single point of the bicrystal, in our DFT code (286 atoms): 53 s on one H200.", "RPBE single point of the bicrystal, in our DFT code (286 atoms): 68 s on one H200.", "r²SCAN transmission in our DFT code, 2 runs (431 to 432 atoms): 468 to 484 s each on one H200.", "PBEsol transmission in our DFT code, 2 runs (431 to 432 atoms): 419 to 430 s each on one H200.", "LAK transmission in our DFT code, 2 runs (431 to 432 atoms): 505 to 545 s each on one H200.", "r²SCAN relaxation of the boundary with its guests taken out again, in our DFT code (286 atoms): 21 s on one H200."]}